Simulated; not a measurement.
{"formula": "ScPt", "space_group": "Pm-3m", "property": "phonon-limited electrical resistivity", "method": {"name": "An attempt at harmonic phonons and their coupling to the electrons by linear response in PBEsol, with spin–orbit coupling", "program": "dft", "known_error": "In our tests on 16 heavy metals it gave 0.6 to 1.3 times the measured resistivities, and typically 0.85 times."}, "notes": ["The second relaxation has no spin–orbit coupling.", "It's in PBEsol since the DFT code's linear response in r²SCAN doesn't take spin–orbit coupling.", "The remaining notes are on the crystal's structure and ground state.", "A real form can lie above another if it is made at high pressure or temperature. DFT can also misrank two forms, as r²SCAN puts rutile above anatase, and hcp Co above bcc."], "caution": "The crystal's structure or ground state is in some doubt; see the notes after the results.", "structure": {"cell": {"a": 3.285}, "sites": [["Sc", "1a", 0, 0, 0], ["Pt", "1b", 0.5, 0.5, 0.5]], "relaxed_in": "r²SCAN", "starting_structure": "a measured one from the Crystallography Open Database"}, "values": {"resistivity_300K_microohm_cm": null}, "ground_state": {"method": "r²SCAN", "program": "dft", "energy_above_hull_meV_per_atom": 15, "magnetic_order": "none"}, "notes_on_the_results": {"notes": ["No value is given. In PBEsol it has an imaginary harmonic phonon, of 1.7i meV at q = (0.2, 0.2, 0) in the reciprocal axes of the cell that is given, which is small enough to be an error of the meshes or the functional. In that phonon, Pt has 67% of the atoms' mean square displacement and Sc 33%. Of the mean square motion between Pt and its nearest neighbours (Sc), 5% is along the bonds and the rest across them. There were 3 runs, in which the phonons' mesh, the k-points and the Fermi surface's mesh stood for supercells of the following widths. At 14, 41 and 120 Å, some phonons came out imaginary between the calculated wavevectors. At 16, 49 and 137 Å, a calculated phonon was imaginary, at 1.7i meV. At 16, 65 and 137 Å, the same happened. For the linear response, the crystal was first relaxed again in PBEsol, where its volume is 2.3% smaller.", "The remaining notes are on the crystal's structure and ground state.", "The crystal lies 15 meV per atom above another structure of this formula, one from OQMD in space group Cmcm."]}, "run_times": {"this_property": ["PBEsol single point (2 atoms, 256 k-points): 5 s on 4 vCPUs (AMD EPYC).", "PBEsol relaxation, 2 runs (2 atoms): 9 s (2,916 k-points, 5 steps) and 12 s (6,912 k-points, 4 steps) on 4 vCPUs (AMD EPYC).", "PBEsol+SOC DFPT electron–phonon coupling with its ground state, Boltzmann resistivity and Eliashberg equations, stopped early after an imaginary phonon, 3 runs (2 atoms): from 11 min (1,458 k-points, 54-point q-mesh) to 92 min (20×20×20 k-mesh, 5×5×5 q-mesh) on 60 vCPUs (Intel Xeon), summing to 2.2 h.", "Together these used 133 vCPU-hours."]}}